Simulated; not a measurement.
{"formula": "SrMgPt", "space_group": "Pnma", "property": "surface energy and work function", "of": {"face": "(0 0 1)", "termination": "Sr, with Pt at 0.52 Å beneath it as cut"}, "method": {"name": "r²SCAN on a slab", "program": "dft", "known_error": "In our r²SCAN tests, work functions were 0.2 eV too low on average and up to 0.7 (37 faces of 16 crystals), and five elements' mean surface energies within 21% of measurement; compounds' are untested."}, "notes": ["The surface stress is rough: in our test on one face of a metal, it went from 0.8 to 1.9 N/m with the mesh and the thickness.", "The cut breaks 17.9 Sr–Mg (3.39 to 3.40 Å), 11.9 Sr–Pt (3.18 Å) and 6.0 Mg–Pt (2.97 Å) bonds per nm², for the two new faces together.", "The slab is bare and stoichiometric. A learned potential (PET-OMat) chose its cut and starting positions, from which r²SCAN relaxed it. A reconstruction may have been missed, and no other thickness was tried.", "The values leave out spin–orbit coupling."], "values": {"surface_energy_J_per_m2": 0.81, "work_function_eV": 2.48, "tensile_surface_stress_averaged_over_directions_N_per_m": 0.7, "outer_atoms_move_out_from_slab_middle_A": {"Sr": 0.07}}, "structure": {"cell": {"a": 7.572, "b": 4.431, "c": 8.594}, "sites": [["Sr", "4c", 0.0278, 0.25, 0.1778], ["Mg", "4c", 0.1364, 0.25, 0.5617], ["Pt", "4c", 0.2806, 0.25, 0.8829]], "relaxed_in": "r²SCAN", "starting_structure": "a calculated one from the Materials Project", "slab": {"atoms": 24, "thickness_A": 17.2, "surface_cell": {"a": 4.43, "b": 7.57, "gamma": 90.0}}}, "ground_state": {"method": "r²SCAN", "program": "dft", "energy_above_hull_meV_per_atom": 0, "magnetic_order": "none"}, "run_times": {"this_property": ["The learned potential PET-OMat, first guess at the structure, which DFT may not use (12 atoms): 11 s on 4 vCPUs (Intel Xeon).", "The learned potential PET-OMat, screening and relaxations of candidate slabs, 3 runs (at most 112 atoms): from 33 s (1 face) to 2.9 min (13 faces) on 16 vCPUs, summing to 4.1 min.", "r²SCAN relaxation in a fixed cell, 3 runs (24 atoms, cell with vacuum, 4 steps): from 32 s to 41 s (both of those: 45 k-points) on 16 vCPUs (AMD EPYC), summing to 1.9 min.", "r²SCAN single point, 6 runs: from 17 s (12 atoms, 819 k-points) to 72 s (24 atoms, 104 k-points, cell with vacuum) on 16 vCPUs (AMD EPYC), summing to 3.4 min.", "Together these used 2.5 vCPU-hours.", "These runs were for 3 cuts of its faces together."]}}